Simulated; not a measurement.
{"formula": "Y2Au3Al4Ge", "space_group": "P-4m2", "property": "Mössbauer parameters", "of": {"nucleus": "197Au"}, "method": {"name": "r²SCAN", "program": "dft", "known_error": "Those of linear gold(I) were 11 to 38% too small, and those of square-planar gold(III) up to 1.9 mm/s off, most of all where the measured one is near zero."}, "notes": ["Spin–orbit coupling is left out, which can move the gradients at and beside Au. In our tests it moved some heavy elements' by next to nothing, and Bi's in Bi₂Se₃ by over half.", "The line was fitted to shifts from −1.47 to +2.45 mm/s, so one outside that range may be further off."], "structure": {"cell": {"a": 4.282, "c": 10.569}, "sites": [["Y", "2g", 0, 0.5, 0.2492], ["Au", "1a", 0, 0, 0], ["Au", "2g", 0, 0.5, 0.6342], ["Al", "1c", 0.5, 0.5, 0.5], ["Al", "1d", 0, 0, 0.5], ["Al", "2g", 0, 0.5, 0.8636], ["Ge", "1b", 0.5, 0.5, 0]], "relaxed_in": "r²SCAN", "starting_structure": "a calculated one from the Alexandria database"}, "values": {"sites": {"Au1": {"isomer_shift_mm_per_s": null, "quadrupole_splitting_mm_per_s": -2.72, "Vzz_1e21_V_per_m2": -25.6, "asymmetry": 0, "Vzz_axis": "along c"}, "Au2": {"isomer_shift_mm_per_s": null, "quadrupole_splitting_mm_per_s": 0.49, "Vzz_1e21_V_per_m2": 4.49, "asymmetry": 0.35, "Vzz_axis": "along c (towards a neighbouring Al)"}}}, "ground_state": {"method": "r²SCAN", "program": "dft", "energy_above_hull_meV_per_atom": 34, "magnetic_order": "none"}, "notes_on_the_results": {"notes": ["The parameters are for atoms at rest. Velocities are for the γ ray of 77.3 keV. The splitting has the sign of eQVzz, for the ground level's tabulated quadrupole moment Q of +547 mb (Stone, IAEA, INDC(NDS)-0833, 2021). A site's number counts its element's sites in the structure's order.", "At Au1 the isomer shift comes out as +4.40 mm/s.", "At Au2 the isomer shift comes out as +5.44 mm/s.", "By Löwdin's projections in the DFT code, Au1's d orbitals hold 9.57 electrons, and dxy + dx²−y² − (dxz + dyz)/2 − dz² is +0.01, with z along the axis of Vzz; Au2's d orbitals hold 9.53 electrons, and dxy + dx²−y² − (dxz + dyz)/2 − dz² is +0.02, with z along the axis of Vzz. These counts move charge from anions to cations, so they compare only between sites with like neighbours, and to about 0.03 electron. A positive imbalance makes Vzz more positive, but uneven p orbitals, which aren't counted, often outweigh it.", "The isomer shift is against a source in Pt, from the density at the nucleus by a straight line that is fitted to the measured shifts of 12 sites. It misses those by nearly a fifth of their range, so the shift isn't given as a value."]}, "run_times": {"this_property": ["r²SCAN single point with electric field gradients (10 atoms, 2,000 k-points): 57 s on 4 vCPUs (Intel Xeon).", "r²SCAN single point with electric field gradients on a coarser k-mesh as a check (10 atoms, 968 k-points): 69 s on 4 vCPUs (Intel Xeon).", "r²SCAN single point (10 atoms, 432 k-points): 29 s on 4 vCPUs (AMD EPYC).", "Together these used 10 vCPU-minutes."]}}